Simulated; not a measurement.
{"formula": "BaIr2In9", "space_group": "P6/mmm", "property": "surface energy and work function", "of": {"face": "(0 0 0 1)", "terminations": ["Ba (out of BaIr2In3), with 6 In at 2.16 Å beneath it as cut", "Ir2In3 (out of BaIr2In3), with 6 In at 2.16 Å beneath it as cut"]}, "method": {"name": "r²SCAN on a slab", "program": "dft", "known_error": "In our r²SCAN tests, work functions were 0.2 eV too low on average and up to 0.7 (37 faces of 16 crystals), and five elements' mean surface energies within 21% of measurement; compounds' are untested."}, "notes": ["The surface stress is rough: in our test on one face of a metal, it went from 0.8 to 1.9 N/m with the mesh and the thickness.", "The cut shares one plane's atoms unevenly between the two sides, and a face that ends in a whole plane can have very different values.", "The cut breaks 17.4 In–In (3.18 Å), 8.7 Ba–In (3.87 Å), 8.7 Ir–In (2.91 Å) and 1.5 Ba–Ba (4.33 Å) bonds per nm², for the two new faces together.", "The slab's two sides differ, so its energy and stress are their means, and any pair of numbers is in the order of the terminations.", "The slab is bare and stoichiometric. A learned potential (PET-OMat) chose its cut and starting positions, from which r²SCAN relaxed it, with its middle held. A reconstruction may have been missed, and no other thickness was tried.", "The values leave out spin–orbit coupling."], "values": {"mean_surface_energy_J_per_m2": 0.89, "work_function_eV": [2.39, 4.35], "mean_tensile_surface_stress_averaged_over_directions_N_per_m": 0.8, "outer_atoms_move_out_from_slab_middle_A": [{"Ba": -0.41}, {"Ir": -0.44, "In": 0.16}]}, "structure": {"cell": {"a": 8.92, "c": 4.33}, "sites": [["Ba", "1a", 0, 0, 0], ["Ir", "2c", "1/3", "2/3", 0], ["In", "3f", 0.5, 0, 0], ["In", "6m", 0.2075, 0.415, 0.5]], "relaxed_in": "r²SCAN", "starting_structure": "a measured one from the Crystallography Open Database", "slab": {"atoms": 36, "thickness_A": 13.0, "surface_cell": {"a": 8.92, "b": 8.92, "gamma": 120.0}}}, "ground_state": {"method": "r²SCAN", "program": "dft", "energy_above_hull_meV_per_atom": 0, "magnetic_order": "none"}, "notes_on_the_results": {"notes": ["Another cut of this face gives 0.8 J/m², as the mean of its two sides.", "Another cut of this face gives 0.83 J/m²."]}, "run_times": {"this_property": ["The learned potential PET-OMat, first guess at the structure, which DFT may not use (12 atoms): 11 s on 4 vCPUs (AMD EPYC).", "The learned potential PET-OMat, screening and relaxations of candidate slabs, 4 runs (at most 112 atoms): from 75 s (1 face) to 6.2 min (9 faces) on 16 vCPUs, summing to 10 min.", "r²SCAN relaxation in a fixed cell, 7 runs (cell with vacuum): from 30 s (36 atoms, 25 k-points, 5 steps) to 3.2 min (48 atoms, 25 k-points, 6 steps) on 16 vCPUs (AMD EPYC), summing to 11 min.", "r²SCAN single point, 11 runs: from 14 s (12 atoms, 735 k-points) to 2.6 min (48 atoms, 49 k-points, cell with vacuum) on 16 vCPUs (AMD EPYC), summing to 10 min.", "Together these used 8.4 vCPU-hours.", "These runs were for 7 cuts of its faces together."]}}